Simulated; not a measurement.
{"formula": "Cs5Se3", "space_group": "I4/m", "property": "relaxed structure and formation energy", "method": {"name": "r²SCAN+rVV10", "program": "dft"}, "notes": ["A learned potential took the relaxation's first steps, and DFT finished it. No distortion of lower symmetry was looked for, except any that an order of spins or orbitals brings, so the crystal may be unstable against one.", "The hull is built from a list of measured and predicted phases of these elements, in the same method. Most of those were relaxed by a learned potential and then loosely by DFT, which in a few left the potential's cell as it was.", "A label such as Cs1 counts that element's sites, in the structure's order.", "The formation energy is relative to bcc Cs and trigonal Se.", "Our list of phases has no other structure of this formula, so none was compared."], "caution": "Some of these results are doubtful; see the notes after them.", "values": {"formation_energy_eV_per_atom": -1.282, "energy_above_hull_meV_per_atom": 2, "cohesive_energy_eV_per_atom": 2.78, "band_gap_eV": 1.0, "gap_is_direct": true, "least_direct_gap_eV": 1.0, "density_g_per_cm3": 4.61, "volume_Å3_per_atom": 40.59, "magnetic_order": "none", "dimensions_of_bonding": 3, "is_polar": false, "nearest_neighbours_Å": {"Se–Se": 2.41, "Cs–Cs": 3.36, "Cs–Se": 3.5}, "neighbours": {"Cs1": "6 Cs (2 at 3.36 and 4 at 4.33 Å) and 4 Se at 3.50 Å [CsSe₄ tetrahedron, angles 103 to 123°]", "Cs2": "6 Se at 3.65 to 3.96 Å and 1 Cs at 3.77 Å", "Cs3": "6 Se (2 at 3.62, 1 at 3.67 and 3 at 3.82 Å) and 7 Cs at 3.77 to 4.33 Å", "Se1": "1 Se at 2.41 Å and 8 Cs (4 at 3.62 and 4 at 3.84 Å)", "Se2": "10 Cs at 3.50 to 3.96 Å"}, "lowest_mixture_of_other_formulas": [{"formula": "Cs2Se", "space_group": "Pnma", "share_of_atoms": 0.75, "formation_energy_eV_per_atom": -1.319, "structure_is_from": "the Materials Project"}, {"formula": "Cs2Se2", "space_group": "Pbam", "share_of_atoms": 0.25, "formation_energy_eV_per_atom": -1.179, "structure_is_by_analogy": true}], "energy_above_that_mixture_meV_per_atom": 2}, "structure": {"cell": {"a": 13.908, "c": 6.714}, "sites": [["Cs", "4d", 0, 0.5, 0.25], ["Cs", "8h", 0.0858, 0.2115, 0], ["Cs", "8h", 0.2718, 0.409, 0], ["Se", "4e", 0, 0, 0.3205], ["Se", "8h", 0.1551, 0.6577, 0]], "relaxed_in": "r²SCAN+rVV10", "before_relaxation": {"source": "a guess, made by putting other elements into another crystal's structure, and relaxing or resizing it with learned potentials", "space_group": "I4/m", "cell": {"a": 14.026, "c": 6.787}, "sites": [["Cs", "4d", 0, 0.5, 0.25], ["Cs", "8h", 0.0865, 0.2108, 0], ["Cs", "8h", 0.2713, 0.4095, 0], ["Se", "4e", 0, 0, 0.3203], ["Se", "8h", 0.1554, 0.6587, 0]]}}, "notes_on_the_results": {"notes": ["The relaxed crystal is itself among the listed phases, one built by analogy with a form of Cs₅Te₃.", "No moments survive from a start with parallel spins.", "The band gap is direct, at a point near k = (0, 0, 0.5). The conduction bands are as low at the zone-boundary point k = (0.5, 0.5, 0.5), to within 0.01 eV. Here k is in the reciprocal axes of the conventional cell.", "At its size, the gap in r²SCAN+rVV10 is typically 20 to 40% too narrow, by our tests, and can be under half the real one."], "on_the_method": {"known_error": "On compounds with a large volume per atom in our tests, it missed measured formation enthalpies by 0.06 eV per atom and volumes by 1.7% on average. Its competing phases and elements may have used any of our builds. Put on one zero, their energies agreed within 0.13 meV per atom in nine of ten, but about one magnetic run in fifty ended in another state."}}, "run_times": {"relaxation_and_ground_state": ["The learned potential PET-MAD, first guess at the structure, which DFT may not use (16 atoms): 18 s on 4 vCPUs (AMD EPYC).", "r²SCAN+rVV10 single point (16 atoms, 24 k-points, spin-polarised): 56 s on 4 vCPUs (Intel Xeon).", "r²SCAN+rVV10 relaxation, 2 runs (16 atoms): 17 s (81 k-points, 2 steps) and 24 s (24 k-points, 6 steps) on 16 vCPUs (Intel Xeon).", "r²SCAN+rVV10 single point with band energies, 2 runs (16 atoms, 24 k-points): 16 s (bands at 31 k-points) and 27 s (bands at 40 k-points) on 16 vCPUs (Intel Xeon).", "Together these used 27 vCPU-minutes."]}}